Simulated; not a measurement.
{"formula": "Sc2PoS2", "space_group": "Immm", "property": "effective masses", "method": {"name": "r²SCAN+rVV10 without spin–orbit coupling or phonons, as the bare bands' conductivity masses, averaged over each edge's carriers at 300 K", "program": "The DFT code and BoltzTraP2 26.3.1", "known_error": "Without spin–orbit coupling, masses in compounds of Tl, Pb, Bi, Po or At can be far off, and in our tests on two lead chalcogenides were about four times the measured ones or more."}, "notes": ["A carrier's mass is the harmonic mean over directions.", "The distance to the next band is the least at one k-point, among the states within 0.1 eV of the edge.", "Spin–orbit coupling on its heavy atoms can change the masses markedly.", "Coordinates of k are in the reciprocal axes of the conventional cell.", "The remaining notes are on the crystal's structure and ground state.", "Nearly all the compounds of Po from which the hull is built are copies of like elements' compounds, so a missing competing phase is likelier than usual.", "The ground state's two gaps alone don't show whether spin–orbit coupling has inverted the bands.", "Without spin–orbit coupling, the gap in r²SCAN+rVV10 of a compound of Pb, Bi or Po can be far wider than the real one, as it is in PbTe and Bi₂Te₃.", "With spin–orbit coupling a gap in r²SCAN+rVV10 is usually too narrow, unless the bands are inverted, so it needn't be nearer the real one than the gap without."], "values": {"electron_mass_mₑ": 0.62, "electron_masses_by_direction_mₑ": {"along c": 0.4, "along b": 0.7, "along a": 1.1}, "electron_density_of_states_mass_mₑ": 1.0, "effective_density_of_conduction_states_at_300_K_per_cm3": 2.7e+19, "conduction_bottom_at": "near k = (0.27, 0, 1)", "distance_to_the_next_conduction_band_eV": 0.46, "hole_mass_mₑ": 0.26, "hole_masses_by_direction_mₑ": {"along a": 0.12, "along c": 0.54, "along b": 0.84}, "hole_density_of_states_mass_mₑ": 0.35, "effective_density_of_valence_states_at_300_K_per_cm3": 5.3e+18, "valence_top_at": "Γ", "distance_to_the_next_valence_band_eV": 0.65}, "structure": {"cell": {"a": 3.941, "b": 5.076, "c": 12.798}, "sites": [["Sc", "4i", 0, 0, 0.1737], ["Po", "2b", 0, 0.5, 0.5], ["S", "4j", 0.5, 0, 0.3029]], "relaxed_in": "r²SCAN+rVV10", "starting_structure": "a guess, made by putting other elements into another crystal's structure, with its cell estimated from like compounds, by learned potentials and a fit to DFT's volumes"}, "ground_state": {"method": "r²SCAN+rVV10", "program": "dft", "energy_above_hull_meV_per_atom": 36, "magnetic_order": "none"}, "run_times": {"this_property": ["r²SCAN+rVV10 single point with band energies, 3 runs (5 atoms, 200 k-points): from 12 s (bands at 1 k-point) to 24 s (bands at 182 k-points) on 4 vCPUs (Intel Xeon), summing to 55 s.", "r²SCAN+rVV10 single point with band energies, 4 runs (5 atoms, 200 k-points): from 6 s (bands at 251 k-points) to 9 s (bands at 320 k-points) on 16 vCPUs (Intel Xeon), summing to 31 s.", "BoltzTraP2, band interpolation and Boltzmann transport (5 atoms, 3 bands, 691 irreducible k-points): 30 s on 4 vCPUs (Intel Xeon).", "Together these used 14 vCPU-minutes."]}}